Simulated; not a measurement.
{"formula": "Ba(N3)Cl", "space_group": "P2_1/m", "property": "Seebeck coefficient against doping and temperature", "of": {"carriers": "electrons"}, "method": {"name": "Boltzmann equation at a constant relaxation time, on HSE06's bands with spin–orbit coupling, as our own script fitted them to its levels and r²SCAN's", "program": "The DFT code and BoltzTraP2 26.3.1", "known_error": "In our only tests with gaps over 1 eV in r²SCAN, on three oxides and TiCoSb, whose gaps reach 2.2 eV, it fell short of all 14 measured coefficients, typically by a third."}, "notes": ["BoltzTraP2 interpolated the bands from 161 k-points that symmetry leaves distinct, and misses further points near the edges by about 1 meV.", "Each mass is that of one parabolic band with as many electrons and the same conductivity or Seebeck coefficient.", "The values without an axis are for grains of all orientations side by side. In so low a symmetry the axes are the conductivity's principal ones, which are found anew at each doping and temperature.", "While one sign of carrier conducts, the coefficient depends on how the relaxation time changes with energy, and not on its length. The second set of values has scattering in proportion to the density of states, which in doped crystals missed measurements by more, nearly always falling short, and sometimes had the wrong sign.", "The highest power factor is sought among the dopings of 10¹⁷ to 10²¹ per cm³ that give the coefficient the carriers' own sign, and leave the Fermi level within 0.5 eV of the gap.", "Doping only moves the Fermi level in the static crystal's bands, which is crude at 10²¹ per cm³. Phonon drag and polarons are left out, and whether the crystal can be so doped or so heated isn't calculated.", "The remaining notes are on the crystal's structure and ground state.", "r²SCAN makes azides too stable beside N₂. So an azide can seem stable though the real one would release energy by giving off N₂.", "The gap in r²SCAN is typically 20 to 30% too narrow, by our tests."], "structure": {"cell": {"a": 5.6, "b": 4.519, "c": 7.838, "beta": 101.45}, "sites": [["Ba", "2e", 0.1842, 0.25, 0.2625], ["N", "2e", 0.1388, 0.25, 0.8788], ["N", "2e", 0.3457, 0.25, 0.8669], ["N", "2e", 0.5507, 0.25, 0.8572], ["Cl", "2e", 0.7373, 0.25, 0.4467]], "relaxed_in": "r²SCAN", "starting_structure": "a calculated one from the Materials Project"}, "values": {"net_doping_per_cm3": [1e+18, 1e+19, 1e+20, 1e+21], "seebeck_coefficient_microvolt_per_K": {"300 K": [-499, -303, -128, -27], "600 K": [-588, -391, -201, -55], "900 K": [-640, -442, -248, -86]}, "seebeck_coefficient_with_scattering_by_density_of_states_microvolt_per_K": {"300 K": [-448, -255, -91, -18], "600 K": [-537, -340, -155, -25], "900 K": [-587, -390, -198, -36]}, "seebeck_coefficient_by_axis_microvolt_per_K": {"best conducting": {"300 K": [-499, -304, -129, -30], "600 K": [-592, -395, -206, -58], "900 K": [-645, -447, -253, -86]}, "second": {"300 K": [-500, -305, -129, -29], "600 K": [-592, -394, -205, -60], "900 K": [-646, -448, -255, -98]}, "third": {"300 K": [-497, -301, -122, 11], "600 K": [-569, -371, -176, -1], "900 K": [-604, -405, -208, -31]}}, "conductivity_over_relaxation_time_1e18_per_ohm_m_s": {"300 K": [0.029, 0.29, 2.9, 23], "600 K": [0.028, 0.28, 2.7, 21], "900 K": [0.026, 0.26, 2.5, 19]}, "conductivity_over_relaxation_time_by_axis_1e18_per_ohm_m_s": {"best conducting": {"300 K": [0.046, 0.46, 4.5, 40], "600 K": [0.045, 0.44, 4.4, 38], "900 K": [0.042, 0.42, 4.1, 34]}, "second": {"300 K": [0.027, 0.27, 2.7, 23], "600 K": [0.026, 0.26, 2.6, 22], "900 K": [0.025, 0.25, 2.4, 20]}, "third": {"300 K": [0.014, 0.14, 1.4, 4.8], "600 K": [0.013, 0.13, 1.2, 4.6], "900 K": [0.01, 0.1, 0.96, 4.3]}}, "fermi_level_above_the_conduction_band_bottom_eV": {"300 K": [-0.08, -0.02, 0.06, 0.31], "600 K": [-0.23, -0.1, 0.03, 0.3], "900 K": [-0.39, -0.21, -0.02, 0.27]}, "conductivity_mass_in_electron_masses": {"300 K": [0.96, 0.96, 0.98, 1.3], "600 K": [1.0, 1.0, 1.0, 1.3], "900 K": [1.1, 1.1, 1.1, 1.4]}, "seebeck_mass_in_electron_masses": {"300 K": [1.0, 1.0, 1.1, 0.9], "600 K": [1.0, 1.0, 1.0, 0.93], "900 K": [1.0, 1.0, 1.0, 1.0]}, "highest_power_factor_over_relaxation_time_1e10_W_per_m_K2_s": {"300 K": 4.7, "600 K": 12, "900 K": 19}, "doping_at_that_power_factor_per_cm3": {"300 K": 1e+20, "600 K": 2e+20, "900 K": 3e+20}, "seebeck_coefficient_at_that_power_factor_microvolt_per_K": {"300 K": -130, "600 K": -147, "900 K": -159}, "gap_of_these_bands_eV": 5.35}, "ground_state": {"method": "r²SCAN", "program": "dft", "energy_above_hull_meV_per_atom": 20, "magnetic_order": "none"}, "notes_on_the_results": {"notes": ["The bands are r²SCAN's, corrected by a fit to HSE06's own levels at 59 k-points. Near the edges the fit misses a point that is left out of it by about 2 meV, on average.", "The bands have a gap of 5.35 eV, against a gap of 4.52 eV in r²SCAN with spin–orbit coupling.", "Within 0.3 eV of their bottom, the conduction bands have minima at the zone-boundary point k = (0, 0, 0.5) (one valley). Here k is in the reciprocal axes of the conventional cell. Valleys with a barrier of under 15 meV between them count as one."]}, "run_times": {"this_property": ["r²SCAN+SOC single point with band energies, 3 runs (10 atoms, 48 k-points): from 6 s (bands at 11 k-points) to 31 s (bands at 138 k-points) on 16 vCPUs (Intel Xeon), summing to 49 s.", "Gaussian-process model of a hybrid's correction to the bands, 3 runs: 1 to 2 s each on 4 vCPUs (AMD EPYC), summing to 5 s.", "HSE06+SOC single point with band energies, 2 runs (10 atoms, 24 k-points, light settings): 2.5 min (bands at 28 k-points) and 4.0 min (bands at 20 k-points) on 16 vCPUs (Intel Xeon).", "BoltzTraP2, band interpolation and Boltzmann transport (10 atoms, 10 bands, 161 irreducible k-points): 4 s on 4 vCPUs (AMD EPYC).", "BoltzTraP2, band interpolation and search for valleys (10 atoms, 10 bands, 161 irreducible k-points): 2 s on 4 vCPUs (AMD EPYC).", "Together these used 1.9 vCPU-hours."]}}